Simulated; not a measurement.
{"formula": "Ca2Bi2O5", "space_group": "P-1", "property": "surface energy and band edges", "of": {"face": "(0 1 -1)", "termination": "Ca, with Bi at 0.27 Å beneath it as cut"}, "method": {"name": "r²SCAN on a slab", "program": "dft"}, "notes": ["The cut parts a slightly buckled plane of atoms, and a face that ends in the whole plane can have very different values.", "The cut breaks 5.4 Ca–O (2.35 to 2.59 Å) and 3.6 Bi–O (2.06 to 2.18 Å) bonds per nm², for the two new faces together.", "The slab is bare and stoichiometric. A learned potential (PET-OMat) chose its cut and starting positions, from which r²SCAN relaxed it, with its middle held.", "The values leave out spin–orbit coupling."], "caution": "Some of these results are doubtful; see the notes after them.", "values": {"surface_energy_J_per_m2": null, "ionisation_energy_eV": null, "electron_affinity_eV": null}, "structure": {"cell": {"a": 10.112, "b": 10.165, "c": 10.524, "alpha": 107.45, "beta": 116.87, "gamma": 93.32}, "sites": [["Ca", "2i", 0.0232, 0.4407, 0.3368], ["Ca", "2i", 0.071, 0.6709, 0.161], ["Ca", "2i", 0.1552, 0.9101, 0.9771], ["Ca", "2i", 0.2992, 0.2841, 0.1855], ["Ca", "2i", 0.3947, 0.653, 0.4848], ["Ca", "2i", 0.3993, 0.8426, 0.8538], ["Bi", "2i", 0.0727, 0.8116, 0.5341], ["Bi", "2i", 0.189, 0.0734, 0.3326], ["Bi", "2i", 0.2507, 0.1655, 0.8215], ["Bi", "2i", 0.2926, 0.5572, 0.0138], ["Bi", "2i", 0.3484, 0.4248, 0.6478], ["Bi", "2i", 0.4793, 0.9305, 0.3051], ["O", "2i", 0.0248, 0.0636, 0.7223], ["O", "2i", 0.0722, 0.5858, 0.9231], ["O", "2i", 0.1029, 0.1203, 0.1382], ["O", "2i", 0.12, 0.4239, 0.5786], ["O", "2i", 0.1362, 0.769, 0.7366], ["O", "2i", 0.152, 0.6708, 0.4081], ["O", "2i", 0.1949, 0.3403, 0.9668], ["O", "2i", 0.2228, 0.8829, 0.22], ["O", "2i", 0.3015, 0.959, 0.6773], ["O", "2i", 0.3254, 0.4049, 0.4339], ["O", "2i", 0.3315, 0.0897, 0.9968], ["O", "2i", 0.3251, 0.606, 0.232], ["O", "2i", 0.3991, 0.8324, 0.0724], ["O", "2i", 0.4286, 0.1331, 0.3409], ["O", "2i", 0.441, 0.638, 0.7257]], "relaxed_in": "r²SCAN", "starting_structure": "a calculated one from the Materials Project", "slab": {"atoms": 162, "thickness_A": 24.1, "surface_cell": {"a": 10.11, "b": 12.0, "gamma": 113.4}}}, "ground_state": {"method": "r²SCAN", "program": "dft", "energy_above_hull_meV_per_atom": 7, "magnetic_order": "none"}, "notes_on_the_results": {"notes": ["More than 3.5 Å below the face, neighbouring atoms move 0.5 Å against each other as the slab relaxes, so it may no longer be a piece of this crystal. So its figures are unreliable, and none is given as a value.", "The remaining notes are on the crystal's structure and ground state.", "Learned potentials relaxed some other structures of this formula and put them higher, and DFT didn't calculate them, so one may still be lower.", "Without spin–orbit coupling, a wide gap in r²SCAN of an oxide of Bi is typically within about 10% of the measured edge of absorption."], "on_the_method": {"known_error": "None applies, since it gives no value."}}, "run_times": {"this_property": ["The learned potential PET-OMat, first guess at the structure, which DFT may not use (54 atoms): 16 s on 4 vCPUs (AMD EPYC).", "The learned potential PET-OMat, screening and relaxations of candidate slabs, 4 runs: from 2.5 min (at most 128 atoms, 1 face) to 13 min (at most 128 atoms, 11 faces) on 16 vCPUs (AMD EPYC), summing to 26 min.", "r²SCAN single point, 16 runs: from 13 s (54 atoms, 12 k-points) to 16 min (162 atoms, 36 k-points, cell with vacuum) on 16 vCPUs (AMD EPYC), summing to 39 min.", "r²SCAN relaxation in a fixed cell, 6 runs (4 k-points, cell with vacuum): from 90 s (108 atoms, 6 steps) to 5.2 min (162 atoms, 10 steps) on 16 vCPUs (AMD EPYC), summing to 17 min.", "r²SCAN single point with band energies, 5 runs: from 19 s (54 atoms, 8 k-points, bands at 1 k-point) to 7.1 min (162 atoms, 4 k-points, bands at 14 k-points, cell with vacuum) on 16 vCPUs (AMD EPYC), summing to 16 min.", "HSE06 single point with band energies (54 atoms, 8 k-points, bands at 2 k-points): 52 s on 32 vCPUs (AMD EPYC).", "HSE06 single point, 2 runs (108 atoms, 4 k-points, cell with vacuum): 2.1 to 2.7 h each on 32 vCPUs (Intel Xeon).", "Together these used 182 vCPU-hours.", "These runs were for 6 cuts of its faces together."]}}